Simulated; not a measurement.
{"formula": "YHSe", "space_group": "P-6m2", "property": "infrared spectrum", "method": {"name": "r²SCAN, from the harmonic vibrations at Γ and the Born charges", "program": "dft", "known_error": "In our tests of r²SCAN on 200 measured infrared and Raman lines of 41 crystals, half of the frequencies were within 1.6% and nine in ten within 7%, soft ones worst, but no intensity was compared with a measurement."}, "notes": ["Only a few kinds of bond are examined in naming a mode's motion, so it may also stretch others.", "The lines are at their harmonic, transverse frequencies. Stability away from Γ wasn't calculated. Intensities are areas, averaged over directions and for a mole of the formula as it's written. A relative one has the largest as 100. Brackets give the direction of the field that is absorbed. Only the main shares of the kinetic energy are given.", "The remaining notes are on the crystal's structure and ground state.", "The gap in r²SCAN is typically 20 to 30% too narrow, by our tests."], "structure": {"cell": {"a": 3.839, "c": 3.919}, "sites": [["Y", "1a", 0, 0, 0], ["H", "1c", "1/3", "2/3", 0], ["Se", "1f", "2/3", "1/3", 0.5]], "relaxed_in": "r²SCAN", "starting_structure": "a calculated one from the Materials Project"}, "values": {"infrared_active_lines": 4, "strongest_line_cm-1": 1072, "its_intensity_km_per_mol": 4100, "total_intensity_km_per_mol": 4997, "highest_polar_longitudinal_frequency_cm-1": 1190, "lines": [{"frequency_cm-1": 183, "symmetry": "E′ (⊥ c)", "relative_intensity": 6, "raman_active": true, "kinetic_energy": "Se 53%, Y 47%"}, {"frequency_cm-1": 193, "symmetry": "A2″ (∥ c)", "relative_intensity": 6, "raman_active": false, "kinetic_energy": "Se 53%, Y 47%"}, {"frequency_cm-1": 777, "symmetry": "A2″ (∥ c)", "relative_intensity": 10, "raman_active": false, "kinetic_energy": "H 99%"}, {"frequency_cm-1": 1072, "symmetry": "E′ (⊥ c)", "relative_intensity": 100, "raman_active": true, "kinetic_energy": "H 99%", "motion": "stretches Y–H"}]}, "ground_state": {"method": "r²SCAN", "program": "dft", "energy_above_hull_meV_per_atom": 0, "magnetic_order": "none"}, "notes_on_the_results": {"notes": ["By symmetry, the optical modes are 2A2″, seen in infrared spectra alone; and 2E′, seen in both Raman and infrared spectra.", "The Born charges, as means over directions and each element's atoms, are 3.35 for Y, −1.18 for H and −2.17 for Se. A line's dipole needn't follow from the mean Born charges, since their principal values run from −1.44 to −0.67 for H and from −2.75 to −1.87 for Se.", "The remaining notes are on the crystal's structure and ground state.", "An estimate puts this formula's other structure higher. It rests on a stored DFT result in the DFT code's r²SCAN+rVV10, shifted by a fit to the scale of the DFT code's r²SCAN. Only the shift depends on a structure that a learned potential relaxed."]}, "run_times": {"this_property": ["r²SCAN DFPT Γ-point phonons, permittivity and Born charges with their ground state (3 atoms, 7×7×7 k-mesh, further k-points of its own for the field's response): 17 s on 4 vCPUs (AMD EPYC)."]}}